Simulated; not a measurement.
{"material": "Mo(110) on Y₂O₃(110) (bixbyite structure)", "family": "metal films on oxides and halides", "design": {"metal": "Mo(110)", "substrate": "Y2O3(110)"}, "interface": "Mo(110) on Y₂O₃(110) (bixbyite structure)", "metal_structure": "bcc", "model": "A clean film on a clean face, at 0 K. It is strained to a common cell with at least six of its atoms to a layer, and never to a smaller one or a multiple of that, even where the two lattices match, so it usually meets the face at many different sites. The work of adhesion is the work to part them, or twice the metal's surface energy if that is less. The contact angle follows from it by the Young–Dupré equation.", "method": "r²SCAN+rVV10 with PAW at 450 eV, in the DFT code. The learned potential PET-MAD searched for the face's reconstruction and the film's placing, and DFT relaxed the lowest that it found, with the ceramic's lower half held and the film's outer layers rigid. There is no dipole correction. Each material's crystal and surface energy, and an insulator's band edges, were calculated once beforehand, and aren't among this design's timed runs.", "check_against_measurements": {"summary": "The work of adhesion was compared with published wetting, mostly read at second hand (Harding 1970, Ogino 1973, Li 1992, Gladkikh 2015, and others). Nearly all is of liquid drops, whose works were divided by 0.78, the median ratio of the liquids' measured tensions to the calculated surface energies. On 46 pairs, changes were 0.73 J/m² off, against 0.84 for predicting none, but changes of substrate alone were no better than predicting none, and Fe, Co and Ni on silica came out about 1 J/m² too low. So the least change is supported only for a change of metal. A single contact angle, fitted to all pairs, does better, at 0.60. Pairs that reacted in the laboratory were left out, though some are allowed here, such as Ti on MgO. The angle was not scored, and the height and the barrier are unchecked. Three pairs that were found later, on Y₂O₃ and BaTiO₃, were missed by 0.4 to 0.6 J/m², and leave those figures nearly as they are. Only 16 of the listed crystals were compared, so the rest are unchecked, as are films of Sb, Bi and compounds.", "properties": {"work of adhesion": {"bar": "missed, with an error in a change of 0.73 J/m² where at most 0.45 was allowed, and 73% of signs right where 80% were needed", "least_change_taken_as_resolved": "0.8 J/m²"}}, "failed": {"a work of adhesion's change between two substrates": "an error in a change of 0.68 J/m², against a bar of 0.45 and 0.60 for predicting no change"}}, "known_limit": "The work to part is the strained film's, while the metal's surface energy is the unstrained one. The contact angle, the cap on the work of adhesion and any interface energy therefore mix the two, and may be biased where the strain changes the film's area by over 5%, as it does in this cell. The size of that bias wasn't calculated.", "work_of_adhesion_J_per_m2": 1.47, "work_to_part_J_per_m2": 1.47, "work_to_part_before_sides_relax_J_per_m2": 2.55, "work_to_part_by_PET_MAD_J_per_m2": 1.13, "contact_angle_degrees": 124, "metal_surface_energy_J_per_m2": 3.37, "ceramic_surface_energy_mean_of_both_faces_J_per_m2": 1.51, "first_layer_above_highest_ceramic_atom_angstrom": 2.31, "first_layer_to_nearest_ceramic_atom": {"Mo–O": {"least_angstrom": 1.94, "mean_angstrom": 3.01}, "Mo–Y": {"least_angstrom": 2.93, "mean_angstrom": 3.32}}, "in_the_top_angstrom_of_a_cell_of_the_bare_face": "6 O and 4 Y", "area_angstrom2": 79.2, "film_principal_strains": [-0.0281, -0.0281], "angle_as_laid_between_film_shortest_in_plane_bond_and_face_shortest_repeat_degrees": 15.8, "k_mesh": [3, 3, 1], "electron_barrier_with_HSE06_edges_eV": 2.0, "ceramic_HSE06_gap_on_its_mesh_eV": 5.69, "barrier_range_over_the_middle_atoms_eV": 0.37, "barrier_definition": "The bulk's HSE06 conduction edge, lined up on the electrostatic potential at the slab's middle atoms, less the slab's r²SCAN+rVV10 Fermi level. The range is the span of those atoms' line-ups. That span is between single sites of a thin, relaxed slab, and isn't the mean's error. In 173 test designs the innermost atoms alone moved the mean by at most about 0.25 eV.", "bulk_HSE06_and_r2SCAN_edges_seconds_on_16_CPUs": 275, "structure_relaxed_by_PET_MAD": {"cell_angstrom": [[-3.055, 8.641, 0.0], [-9.165, 0.0, 0.0], [0.0, 0.0, 33.856]], "elements": ["O", "Y", "O", "O", "Y", "Y", "O", "O", "Y", "O", "Y", "O", "O", "O", "Y", "Y", "O", "O", "O", "Y", "O", "Y", "O", "O", "Y", "Y", "O", "O", "Y", "O", "Y", "O", "O", "O", "Y", "Y", "O", "O", "O", "Y", "O", "Y", "O", "O", "Y", "Y", "O", "O", "Y", "O", "Y", "O", "O", "O", "Y", "Y", "O", "O", "O", "Y", "O", "Y", "O", "O", "Y", "Y", "O", "O", "Y", "O", "Y", "O", "O", "O", "Y", "Y", "O", "O", "O", "Y", "Mo", "Mo", "Mo", "Mo", "Mo", "Mo", "Mo", "Mo", "Mo", "Mo", "Mo", "Mo", "Mo", "Mo", "Mo", "Mo", "Mo", "Mo", "Mo", "Mo", "Mo", "Mo", "Mo", "Mo", "Mo", "Mo", "Mo", "Mo", "Mo", "Mo", "Mo", "Mo", "Mo", "Mo", "Mo", "Mo", "Mo", "Mo", "Mo", "Mo", "Mo", "Mo", "Mo", "Mo", "Mo", "Mo", "Mo", "Mo"], "positions_angstrom": [[-3.92, 4.39, 5.5], [-7.374, 8.434, 5.7], [-6.876, 6.312, 5.565], [-9.703, 2.736, 5.732], [-4.6, 6.423, 5.876], [-7.662, 2.129, 5.909], [-5.504, 1.663, 5.784], [-2.401, 6.682, 6.081], [-1.822, 4.477, 6.059], [-5.33, 8.624, 6.123], [-4.784, 3.307, 7.224], [-8.303, 0.817, 7.447], [-8.297, 7.821, 7.514], [-7.094, 3.423, 7.501], [-7.466, 5.655, 7.609], [-1.335, 1.385, 7.526], [-9.658, 5.267, 7.75], [-5.146, 5.54, 7.792], [-2.595, 3.245, 7.749], [-10.524, 7.386, 7.859], [-2.322, 0.101, 9.156], [-7.428, 2.013, 9.287], [-5.114, 2.201, 9.238], [-2.597, 6.333, 9.424], [-4.58, 0.002, 9.524], [-1.542, 4.313, 9.504], [-9.64, 2.306, 9.548], [-7.107, 6.431, 9.734], [-4.792, 6.62, 9.734], [-9.907, 8.563, 9.817], [-1.72, 1.218, 11.097], [-9.642, 5.394, 11.198], [-7.105, 3.055, 11.22], [-2.582, 3.374, 11.29], [-10.891, 7.281, 11.364], [-4.781, 2.96, 11.364], [-5.115, 5.175, 11.445], [-3.914, 0.801, 11.519], [-3.914, 7.835, 11.528], [-7.44, 5.26, 11.606], [-6.977, 0.016, 12.957], [-10.508, 4.186, 12.99], [-0.72, 1.929, 13.021], [-6.83, 6.791, 13.172], [-7.634, 2.164, 13.266], [-4.571, 6.473, 13.218], [-2.32, 6.164, 13.342], [-5.381, 2.391, 13.505], [-4.775, 0.136, 13.477], [-8.323, 4.312, 13.593], [-10.883, 7.7, 14.897], [-5.255, 5.11, 14.964], [-2.233, 3.536, 14.983], [-4.048, 7.79, 15.014], [-1.333, 1.349, 15.076], [-7.44, 5.674, 15.102], [-3.552, 0.952, 15.246], [-8.15, 1.288, 15.375], [-8.68, 7.548, 15.255], [-4.406, 3.088, 15.371], [-8.424, 4.419, 16.771], [-4.392, 6.338, 16.719], [-11.254, 6.464, 16.767], [-5.656, 2.043, 17.052], [-1.553, 4.336, 16.973], [-7.727, 8.606, 16.997], [-6.578, 6.663, 17.061], [-1.029, 2.151, 17.173], [-7.879, 2.332, 17.377], [-3.791, 4.189, 17.413], [-7.854, 5.678, 18.58], [-3.754, 0.827, 19.056], [-4.012, 7.584, 18.445], [-8.995, 7.536, 18.332], [-4.807, 2.959, 18.897], [-11.02, 7.344, 18.912], [-8.416, 1.1, 19.238], [-10.012, 4.948, 19.139], [-6.924, 3.656, 19.182], [-1.486, 0.904, 18.862], [-8.222, 6.715, 21.666], [-10.802, 7.325, 21.863], [-13.43, 8.065, 21.678], [-15.968, 8.964, 21.006], [-9.24, 9.536, 21.696], [-11.781, 10.197, 21.297], [-14.285, 11.041, 21.651], [-16.919, 11.702, 21.822], [-10.26, 12.396, 21.204], [-12.962, 13.251, 21.011], [-12.364, 5.223, 21.697], [-14.946, 5.995, 21.622], [-7.81, 5.21, 23.765], [-10.298, 5.943, 23.878], [-12.89, 6.675, 23.893], [-15.406, 7.406, 23.836], [-8.728, 8.147, 23.865], [-11.347, 8.861, 23.861], [-13.868, 9.559, 23.784], [-16.391, 10.27, 23.868], [-9.856, 10.996, 23.812], [-12.31, 11.738, 23.728], [-14.836, 12.46, 23.85], [-17.49, 13.155, 23.855], [-8.274, 6.678, 26.133], [-10.82, 7.398, 26.133], [-13.366, 8.118, 26.133], [-15.912, 8.838, 26.133], [-9.292, 9.558, 26.133], [-11.838, 10.278, 26.133], [-14.384, 10.998, 26.133], [-16.93, 11.718, 26.133], [-10.311, 12.439, 26.133], [-12.857, 13.159, 26.133], [-12.348, 5.238, 26.133], [-14.894, 5.958, 26.133], [-7.765, 5.238, 28.356], [-10.311, 5.958, 28.356], [-12.857, 6.678, 28.356], [-15.403, 7.398, 28.356], [-8.783, 8.118, 28.356], [-11.329, 8.838, 28.356], [-13.875, 9.558, 28.356], [-16.421, 10.278, 28.356], [-9.802, 10.998, 28.356], [-12.348, 11.718, 28.356], [-14.894, 12.439, 28.356], [-17.439, 13.159, 28.356]]}, "structure_relaxed_by_DFT": {"cell_angstrom": [[-3.055, 8.641, 0.0], [-9.165, 0.0, 0.0], [0.0, 0.0, 33.856]], "elements": ["O", "Y", "O", "O", "Y", "Y", "O", "O", "Y", "O", "Y", "O", "O", "O", "Y", "Y", "O", "O", "O", "Y", "O", "Y", "O", "O", "Y", "Y", "O", "O", "Y", "O", "Y", "O", "O", "O", "Y", "Y", "O", "O", "O", "Y", "O", "Y", "O", "O", "Y", "Y", "O", "O", "Y", "O", "Y", "O", "O", "O", "Y", "Y", "O", "O", "O", "Y", "O", "Y", "O", "O", "Y", "Y", "O", "O", "Y", "O", "Y", "O", "O", "O", "Y", "Y", "O", "O", "O", "Y", "Mo", "Mo", "Mo", "Mo", "Mo", "Mo", "Mo", "Mo", "Mo", "Mo", "Mo", "Mo", "Mo", "Mo", "Mo", "Mo", "Mo", "Mo", "Mo", "Mo", "Mo", "Mo", "Mo", "Mo", "Mo", "Mo", "Mo", "Mo", "Mo", "Mo", "Mo", "Mo", "Mo", "Mo", "Mo", "Mo", "Mo", "Mo", "Mo", "Mo", "Mo", "Mo", "Mo", "Mo", "Mo", "Mo", "Mo", "Mo"], "positions_angstrom": [[-3.92, 4.39, 5.5], [-7.374, 8.434, 5.7], [-6.876, 6.312, 5.565], [-9.703, 2.736, 5.732], [-4.6, 6.423, 5.876], [-7.662, 2.129, 5.909], [-5.504, 1.663, 5.784], [-2.401, 6.682, 6.081], [-1.822, 4.477, 6.059], [-5.33, 8.624, 6.123], [-4.784, 3.307, 7.224], [-8.303, 0.817, 7.447], [-8.297, 7.821, 7.514], [-7.094, 3.423, 7.501], [-7.466, 5.655, 7.609], [-1.335, 1.385, 7.526], [-9.658, 5.267, 7.75], [-5.146, 5.54, 7.792], [-2.595, 3.245, 7.749], [-10.524, 7.386, 7.859], [-2.322, 0.101, 9.156], [-7.428, 2.013, 9.287], [-5.114, 2.201, 9.238], [-2.597, 6.333, 9.424], [-4.58, 0.002, 9.524], [-1.542, 4.313, 9.504], [-9.64, 2.306, 9.548], [-7.107, 6.431, 9.734], [-4.792, 6.62, 9.734], [-9.907, 8.563, 9.817], [-1.72, 1.218, 11.097], [-9.642, 5.394, 11.198], [-7.105, 3.055, 11.22], [-2.582, 3.374, 11.29], [-10.891, 7.281, 11.364], [-4.781, 2.96, 11.364], [-5.115, 5.175, 11.445], [-3.914, 0.801, 11.519], [-3.914, 7.835, 11.528], [-7.44, 5.26, 11.606], [-6.98, 0.018, 12.936], [-10.502, 4.185, 12.99], [-0.716, 1.929, 13.003], [-6.831, 6.796, 13.156], [-7.633, 2.164, 13.268], [-4.574, 6.473, 13.219], [-2.32, 6.162, 13.326], [-5.38, 2.389, 13.49], [-4.779, 0.138, 13.476], [-8.317, 4.314, 13.575], [-10.888, 7.701, 14.885], [-5.259, 5.1, 14.936], [-2.224, 3.532, 14.962], [-4.05, 7.789, 14.993], [-1.327, 1.352, 15.072], [-7.441, 5.68, 15.098], [-3.542, 0.954, 15.214], [-8.156, 1.284, 15.35], [-8.683, 7.552, 15.225], [-4.396, 3.086, 15.363], [-8.425, 4.427, 16.735], [-4.389, 6.331, 16.701], [-11.252, 6.455, 16.719], [-5.662, 2.041, 17.007], [-1.549, 4.339, 16.979], [-7.708, 8.603, 16.98], [-6.572, 6.652, 17.031], [-1.028, 2.154, 17.151], [-7.882, 2.347, 17.366], [-3.791, 4.185, 17.383], [-7.85, 5.67, 18.567], [-3.728, 0.859, 18.972], [-3.994, 7.615, 18.378], [-8.986, 7.534, 18.289], [-4.828, 2.946, 18.855], [-11.018, 7.374, 18.86], [-8.402, 1.089, 19.187], [-9.991, 4.93, 19.102], [-6.922, 3.664, 19.144], [-1.476, 0.92, 18.84], [-8.24, 6.752, 21.611], [-10.798, 7.386, 21.811], [-13.442, 8.095, 21.661], [-15.996, 8.942, 20.958], [-9.215, 9.536, 21.657], [-11.769, 10.213, 21.298], [-14.322, 11.036, 21.63], [-16.901, 11.731, 21.778], [-10.284, 12.396, 21.249], [-12.961, 13.235, 21.01], [-12.36, 5.245, 21.656], [-14.93, 5.996, 21.597], [-7.799, 5.218, 23.725], [-10.305, 5.944, 23.832], [-12.879, 6.668, 23.844], [-15.409, 7.408, 23.807], [-8.748, 8.128, 23.839], [-11.331, 8.86, 23.839], [-13.876, 9.562, 23.787], [-16.412, 10.263, 23.844], [-9.837, 10.994, 23.774], [-12.322, 11.736, 23.744], [-14.844, 12.458, 23.826], [-17.468, 13.162, 23.839], [-8.273, 6.68, 26.086], [-10.819, 7.4, 26.086], [-13.365, 8.12, 26.086], [-15.911, 8.84, 26.086], [-9.291, 9.56, 26.086], [-11.837, 10.28, 26.086], [-14.383, 11.0, 26.086], [-16.929, 11.72, 26.086], [-10.31, 12.44, 26.086], [-12.856, 13.161, 26.086], [-12.346, 5.24, 26.086], [-14.892, 5.96, 26.086], [-7.764, 5.24, 28.308], [-10.31, 5.96, 28.308], [-12.856, 6.68, 28.308], [-15.402, 7.4, 28.308], [-8.782, 8.12, 28.308], [-11.328, 8.84, 28.308], [-13.874, 9.56, 28.308], [-16.42, 10.28, 28.308], [-9.8, 11.0, 28.308], [-12.346, 11.72, 28.308], [-14.892, 12.44, 28.308], [-17.438, 13.161, 28.308]]}, "notes_on_the_results": {"warnings": ["The ceramic's highest atom, from which the height is taken, is one O that stands 0.23 Å higher than the top of the bare face. It needn't have risen alone."]}, "run_times": ["search of a film's placings with PET-MAD (128 atoms): 130 s on 16 vCPUs (AMD EPYC).", "r²SCAN+rVV10 relaxation of a slab, 5 runs (48 to 128 atoms): 32 to 675 s each on 16 vCPUs (AMD EPYC, Intel Xeon).", "r²SCAN+rVV10 levels of a slab (128 atoms): 190 s on 16 vCPUs (Intel Xeon)."]}